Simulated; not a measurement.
{"formula": "Sr3SiO", "space_group": "Pm-3m", "property": "band gap", "method": {"name": "HSE06, without phonons or spin–orbit coupling, but for the values that name the coupling", "program": "dft"}, "notes": ["The change that spin–orbit coupling makes to the gap is from HSE06 made self-consistent with it."], "caution": "Some of these results are doubtful; see the notes after them.", "values": {"band_gap_eV": 0.25, "gap_type": "direct", "valence_top_at": "Γ", "conduction_bottom_at": "Γ", "least_direct_gap_eV": 0.25, "band_gap_with_spin_orbit_eV": 0.23, "least_direct_gap_with_spin_orbit_eV": 0.23}, "measured": ["Measured on Sr3SiO (Pnma): band gap 0.84 eV (powder, diffuse reflectance).", "Measured on Sr3SiO (Pnma): optical gap 0.84 eV (from a Tauc plot for a direct gap, at room temperature, by diffuse reflectance, on a pressed powder)."], "structure": {"cell": {"a": 5.015}, "sites": [["Sr", "3c", 0, 0.5, 0.5], ["Si", "1a", 0, 0, 0], ["O", "1b", 0.5, 0.5, 0.5]], "relaxed_in": "r²SCAN+rVV10", "starting_structure": "a calculated one from the Open Quantum Materials Database"}, "ground_state": {"method": "r²SCAN+rVV10", "program": "dft", "energy_above_hull_meV_per_atom": 12, "band_gap_eV": 0.0, "magnetic_order": "none"}, "notes_on_the_results": {"notes": ["In so narrow a gap the coupling may have inverted the bands, which this calculation doesn't check.", "The remaining notes are on the crystal's structure and ground state.", "The crystal lies 12 meV per atom above another structure of this formula, a measured one (COD 1535969) in space group Pnma.", "The ground state's bands, in r²SCAN+rVV10, touch or overlap only slightly, and that functional can close a real gap."], "on_the_method": {"known_error": "In our tests on 27 semiconductors to which it gave under 1 eV, HSE06 missed the measured gap by 0.2 eV on average."}}, "run_times": {"this_property": ["HSE06 single point (5 atoms, 108 k-points): 9 s on 16 vCPUs (AMD EPYC).", "HSE06 single point with band energies, 3 runs (5 atoms, 108 k-points, bands at 2 k-points): 8 to 10 s each on 16 vCPUs (AMD EPYC), summing to 28 s.", "r²SCAN+SOC single point with band energies (5 atoms, 256 k-points, with a search for the band edges over many further k-points): 5 s on 16 vCPUs (AMD EPYC).", "HSE06+SOC single point (5 atoms, 108 k-points): 35 s on 16 vCPUs (AMD EPYC).", "HSE06+SOC single point with band energies, 3 runs (5 atoms, 108 k-points, bands at 2 k-points): 57 to 68 s each on 16 vCPUs (AMD EPYC), summing to 3.1 min.", "r²SCAN single point, 2 runs (5 atoms): 8 s (686 k-points) and 12 s (5×5×5 k-mesh) on 4 vCPUs (AMD EPYC).", "r²SCAN single point with band energies, 4 runs (5 atoms, 500 k-points): from 7 s (bands at 3 k-points) to 10 s (bands at 100 k-points) on 4 vCPUs (AMD EPYC), summing to 32 s.", "Together these used 74 vCPU-minutes."]}}